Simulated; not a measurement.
{"material": "amorphous Ga₆₆In₁₇W₁₇ oxide", "family": "amorphous oxide semiconductors", "design": {"base": "Ga", "second": "W", "second_percent": 17, "third": "In", "third_percent": 17, "fourth": null, "fourth_percent": 0}, "nominal_atomic_percent": {"Ga": 23.96, "In": 6.17, "O": 63.7, "W": 6.17}, "method": "One cell of this glass, which learned potentials quenched from the melt and DFT then relaxed. One cell's values scatter about the glass's. Springs kept the hot anions from pairing. So fast a quench leaves more disorder than a real glass has, and the composition may really crystallise or unmix. VASP then calculated the cells in r²SCAN+rVV10 at one k-point, without spin. A cell counts as relaxed if no force is over 0.15 eV/Å. A learned potential proposes how the ions follow a strain or a field, and directions in which it slides are pinned. That can leave one cell's modulus a fifth too high. The moduli are Voigt's averages, an upper bound. Neighbours are counted within 1.32 times the cation's usual distance to its three nearest anions, and their means are over the cations. The mean bond length averages each kind of bond's median. The formation energy is from the elements' crystals and molecules, whose runs had their own cutoff and k-meshes, with no correction. The electrons' responses are plain r²SCAN's. The spectrum is of independent electrons on a finer mesh, with the empty bands raised by HSE06's shift. Tauc's line is fitted where α is 30,000 to 200,000 per cm, and no gap is given where it ends well below the cells' lowest transitions. The index is at 633 nm, from ε∞ in a finite field, with that spectrum's dispersion.", "check_against_measurements": {"summary": "Against measurements on dense films and bulk glasses of oxides and oxynitrides, this method's mean error, and its root-mean-square error in a change, were: density 1% low and 5% (45 cases); Young's modulus 18% low and 21% (29 cases); index 1% high and 3% (34 cases); dielectric constant κ 3% low and 37% (76 cases); Tauc gap 13% low and 23% (31 cases, and 1 with no value). Over amorphous materials of all sorts, they were 1% high and 2% for 50 bond lengths, and 1% high and 13% for 53 coordination numbers. No formation energy or thermal conductivity was compared.", "properties": {"density": {"bar": "met", "least_change_taken_as_resolved": "12%"}, "Young's modulus": {"bar": "missed, with an error in a change of 21% (23% among films), against a bar of 11% and 64% for predicting no change", "least_change_taken_as_resolved": "26%"}, "refractive index": {"bar": "missed, with an error in a change of 4.1% among films, against a bar of 3.5% and 19% for predicting no change", "least_change_taken_as_resolved": "7%"}, "dielectric constant κ": {"bar": "missed, with an error in a change of 37% (45% among films), against a bar of 15% and 90% for predicting no change", "least_change_taken_as_resolved": "57%"}, "mean bond length": {"bar": "missed, with an error in a change of 2.7% among films, against a bar of 2% and 22% for predicting no change", "least_change_taken_as_resolved": "4%"}, "mean coordination number": {"bar": "missed, with an error in a change of 13% (15% among films), against a bar of 10% and 69% for predicting no change", "least_change_taken_as_resolved": "17%"}}}, "atoms_in_the_cell": {"Ga": 24, "In": 6, "O": 63, "W": 6}, "density_g_per_cm3": 5.858, "youngs_modulus_gpa": 98.838, "mean_coordination": 4.722, "mean_bond_length_angstrom": 1.923, "formation_energy_ev_per_atom": -2.021, "static_dielectric_constant": 12.518, "refractive_index": 1.966, "tauc_gap_ev": 3.889, "bulk_modulus_gpa": 79.251, "shear_modulus_gpa": 38.246, "electronic_dielectric_constant": 3.713, "hse06_gap_between_levels_at_gamma_ev": 3.659, "failures": [], "structure_from_the_learned_potential": {"cubic_cell_side_angstrom": 10.868, "positions_angstrom": {"Ga": [[0.34, 10.537, 4.17], [9.805, 8.745, 9.283], [6.175, 10.006, 6.343], [1.905, 4.124, 3.444], [1.191, 6.906, 10.584], [10.852, 6.036, 7.958], [7.511, 9.944, 0.618], [8.019, 0.242, 8.598], [2.283, 7.41, 2.456], [3.072, 10.332, 1.852], [2.802, 3.937, 8.284], [9.266, 3.261, 7.351], [3.456, 1.996, 10.818], [5.621, 1.745, 5.91], [3.145, 10.784, 4.902], [10.368, 9.076, 1.584], [4.515, 4.456, 5.612], [10.18, 4.866, 1.553], [9.928, 3.682, 4.086], [7.038, 7.628, 7.855], [0.06, 1.03, 8.873], [1.289, 2.288, 6.126], [1.951, 6.178, 5.923], [5.884, 5.187, 8.438]], "In": [[0.434, 1.64, 1.313], [8.514, 5.655, 10.085], [4.594, 7.983, 10.544], [3.641, 4.918, 0.666], [8.047, 2.594, 10.377], [7.415, 5.228, 5.314]], "O": [[10.782, 2.169, 7.4], [9.802, 10.436, 8.526], [4.225, 1.46, 4.722], [5.265, 6.188, 1.133], [4.342, 1.366, 9.393], [0.396, 3.481, 2.211], [0.404, 7.607, 9.021], [4.512, 0.551, 2.156], [8.693, 6.926, 5.218], [9.654, 4.727, 8.419], [5.449, 6.028, 5.226], [1.776, 0.414, 8.947], [3.857, 7.371, 3.444], [8.157, 2.064, 8.268], [8.997, 2.372, 3.098], [2.722, 2.521, 2.901], [5.22, 0.518, 7.23], [4.601, 3.017, 1.071], [9.29, 9.318, 0.142], [3.951, 9.511, 9.124], [10.825, 10.717, 2.313], [2.942, 10.335, 6.693], [1.211, 6.949, 4.003], [9.61, 8.109, 2.927], [7.213, 5.777, 7.316], [8.746, 4.068, 0.696], [0.91, 7.974, 1.221], [7.115, 5.341, 3.146], [6.309, 8.651, 0.723], [4.756, 9.63, 4.937], [10.24, 1.766, 10.409], [0.704, 3.504, 4.849], [8.845, 3.703, 5.615], [6.221, 8.181, 6.241], [3.341, 8.652, 1.247], [8.169, 6.757, 1.053], [2.806, 4.802, 5.052], [7.935, 10.646, 2.334], [1.671, 5.275, 7.691], [2.31, 5.465, 2.143], [9.443, 0.352, 4.646], [7.437, 0.56, 10.372], [0.154, 6.554, 6.189], [5.738, 6.989, 9.076], [2.721, 3.581, 10.112], [1.421, 0.82, 5.071], [4.342, 4.696, 7.596], [6.448, 1.919, 3.266], [7.002, 0.552, 5.333], [2.743, 2.411, 7.226], [2.246, 9.916, 3.491], [4.8, 3.897, 3.69], [6.401, 7.896, 3.434], [8.63, 7.424, 8.846], [9.933, 5.395, 3.339], [2.266, 0.81, 0.736], [3.328, 7.457, 6.042], [2.958, 6.52, 10.352], [6.043, 3.464, 5.997], [6.839, 4.318, 9.746], [10.684, 5.728, 0.022], [7.229, 9.662, 7.894], [10.719, 8.997, 5.11]], "W": [[10.246, 7.378, 4.462], [4.577, 2.304, 2.896], [6.714, 6.727, 2.111], [3.466, 0.119, 8.297], [8.032, 0.939, 3.68], [4.729, 7.729, 4.935]]}}, "structure_relaxed_by_dft": {"cubic_cell_side_angstrom": 10.824, "positions_angstrom": {"Ga": [[0.331, 10.471, 4.165], [9.8, 8.726, 9.223], [6.168, 9.954, 6.316], [1.903, 4.133, 3.433], [1.227, 6.901, 10.528], [10.784, 6.02, 7.961], [7.472, 9.895, 0.623], [7.974, 0.244, 8.572], [2.257, 7.408, 2.472], [3.028, 10.281, 1.824], [2.765, 3.916, 8.267], [9.213, 3.24, 7.302], [3.447, 1.972, 10.79], [5.592, 1.741, 5.898], [3.138, 10.712, 4.868], [10.313, 9.064, 1.575], [4.483, 4.437, 5.617], [10.119, 4.937, 1.547], [9.897, 3.663, 4.022], [7.053, 7.571, 7.799], [0.061, 1.045, 8.845], [1.302, 2.278, 6.091], [1.914, 6.181, 5.889], [5.859, 5.143, 8.412]], "In": [[0.413, 1.684, 1.334], [8.464, 5.625, 10.036], [4.587, 7.937, 10.481], [3.634, 4.891, 0.665], [8.006, 2.588, 10.356], [7.386, 5.184, 5.278]], "O": [[10.749, 2.167, 7.362], [9.764, 10.412, 8.464], [4.2, 1.459, 4.69], [5.269, 6.143, 1.114], [4.344, 1.384, 9.348], [0.358, 3.525, 2.234], [0.462, 7.619, 8.96], [4.47, 0.549, 2.134], [8.6, 6.931, 5.223], [9.608, 4.675, 8.407], [5.437, 5.993, 5.21], [1.77, 0.407, 8.937], [3.852, 7.32, 3.418], [8.096, 2.063, 8.232], [8.985, 2.326, 3.032], [2.701, 2.538, 2.847], [5.193, 0.501, 7.208], [4.625, 3.007, 1.054], [9.243, 9.291, 0.119], [3.954, 9.476, 9.099], [10.781, 10.702, 2.307], [2.91, 10.287, 6.667], [1.201, 6.917, 4.019], [9.561, 8.118, 2.938], [7.208, 5.709, 7.29], [8.709, 4.067, 0.718], [0.897, 7.956, 1.215], [7.09, 5.309, 3.115], [6.293, 8.57, 0.742], [4.761, 9.6, 4.9], [10.171, 1.769, 10.381], [0.697, 3.51, 4.844], [8.792, 3.641, 5.548], [6.213, 8.126, 6.204], [3.33, 8.605, 1.213], [8.201, 6.738, 1.059], [2.789, 4.797, 5.033], [7.894, 10.552, 2.351], [1.645, 5.254, 7.658], [2.288, 5.467, 2.117], [9.408, 0.342, 4.662], [7.375, 0.56, 10.347], [0.09, 6.494, 6.17], [5.762, 6.953, 9.045], [2.668, 3.549, 10.096], [1.435, 0.832, 5.0], [4.303, 4.69, 7.578], [6.435, 1.913, 3.249], [6.983, 0.557, 5.32], [2.764, 2.385, 7.194], [2.223, 9.803, 3.468], [4.779, 3.892, 3.685], [6.386, 7.866, 3.433], [8.664, 7.367, 8.769], [9.868, 5.429, 3.357], [2.216, 0.802, 0.73], [3.32, 7.444, 6.017], [2.982, 6.471, 10.267], [6.025, 3.459, 6.0], [6.791, 4.28, 9.74], [10.663, 5.719, 10.806], [7.193, 9.595, 7.89], [10.679, 8.954, 5.141]], "W": [[10.168, 7.344, 4.472], [4.573, 2.303, 2.879], [6.708, 6.714, 2.088], [3.454, 0.127, 8.264], [8.012, 0.92, 3.673], [4.731, 7.693, 4.905]]}}, "run_times": ["melt and quench on the learned potential PET-MAD-S 1.6 (with VASP's single points, to correct its pressure), 6 runs (99 to 103 atoms): 1,889 to 3,429 s each on 16 vCPUs (AMD EPYC, Intel Xeon).", "r²SCAN+rVV10 relaxation in VASP, 6 runs (99 to 103 atoms): 1,332 to 7,175 s each on 16 vCPUs (AMD EPYC, Intel Xeon).", "r²SCAN response to a field in VASP, 4 runs (99 atoms): 2,455 to 3,723 s each on 16 vCPUs (AMD EPYC, Intel Xeon).", "r²SCAN+rVV10 force constants in VASP, 4 runs (99 atoms): 1,333 to 1,779 s each on 16 vCPUs (AMD EPYC, Intel Xeon).", "r²SCAN+rVV10 elastic constants in VASP, 6 runs (99 to 103 atoms): 2,274 to 4,944 s each on 16 vCPUs (AMD EPYC, Intel Xeon).", "HSE06 levels in VASP, 4 runs (99 atoms): 285 to 385 s each on 16 vCPUs (AMD EPYC, Intel Xeon).", "r²SCAN optical spectrum in VASP, 4 runs (99 atoms): 1,607 to 3,071 s each on 16 vCPUs (AMD EPYC, Intel Xeon)."]}